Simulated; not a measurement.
{"formula": "Au6Zn2Ge", "space_group": "C2/m", "property": "Mössbauer parameters", "of": {"nucleus": "197Au"}, "method": {"name": "r²SCAN", "program": "dft", "known_error": "Those of linear gold(I) were 11 to 38% too small, and those of square-planar gold(III) up to 1.9 mm/s off, most of all where the measured one is near zero."}, "notes": ["Spin–orbit coupling is left out, which can move the gradients at and beside Au. In our tests it moved some heavy elements' by next to nothing, and Bi's in Bi₂Se₃ by over half.", "Where the asymmetry is near 1, the signs and Vzz's axis say little."], "caution": "Some of these results are doubtful; see the notes after them.", "values": {"sites": {"Au1": {"isomer_shift_mm_per_s": null, "quadrupole_splitting_mm_per_s": -0.37, "Vzz_1e21_V_per_m2": -3.46, "asymmetry": 0.21, "Vzz_axis": "at 17° to its shortest bond (to Ge)"}, "Au2": {"isomer_shift_mm_per_s": null, "quadrupole_splitting_mm_per_s": 1.08, "Vzz_1e21_V_per_m2": 9.19, "asymmetry": 0.82, "Vzz_axis": "at 50° to its shortest bond (to Ge)"}, "Au3": {"isomer_shift_mm_per_s": null, "quadrupole_splitting_mm_per_s": 0.47, "Vzz_1e21_V_per_m2": 4.01, "asymmetry": 0.79, "Vzz_axis": "along b"}}}, "structure": {"cell": {"a": 9.499, "b": 4.024, "c": 8.213, "beta": 101.28}, "sites": [["Au", "4i", 0.0304, 0, 0.3225], ["Au", "4i", 0.3435, 0, 0.0884], ["Au", "4i", 0.3432, 0, 0.4369], ["Zn", "4i", 0.2885, 0, 0.7529], ["Ge", "2a", 0, 0, 0]], "relaxed_in": "r²SCAN", "starting_structure": "a calculated one from the Alexandria database"}, "ground_state": {"method": "r²SCAN", "program": "dft", "energy_above_hull_meV_per_atom": 90, "magnetic_order": "none"}, "notes_on_the_results": {"notes": ["The parameters are for atoms at rest. Velocities are for the γ ray of 77.3 keV. The splitting has the sign of eQVzz, for the ground level's tabulated quadrupole moment Q of +547 mb (Stone, IAEA, INDC(NDS)-0833, 2021). A site's number counts its element's sites in the structure's order.", "At Au1 the isomer shift comes out as +0.75 mm/s.", "At Au2 the isomer shift comes out as +2.04 mm/s.", "At Au3 the isomer shift comes out as +0.29 mm/s.", "At Au3, a coarser mesh of k-points changes the quadrupole splitting by 0.03 mm/s.", "By Löwdin's projections in the DFT code, Au1's d orbitals hold 9.75 electrons, and dxy + dx²−y² − (dxz + dyz)/2 − dz² is +0.03, with z along the axis of Vzz; Au2's d orbitals hold 9.71 electrons, and dxy + dx²−y² − (dxz + dyz)/2 − dz² is 0.00, with z along the axis of Vzz; Au3's d orbitals hold 9.78 electrons, and dxy + dx²−y² − (dxz + dyz)/2 − dz² is 0.00, with z along the axis of Vzz. These counts move charge from anions to cations, so they compare only between sites with like neighbours, and to about 0.03 electron. A positive imbalance makes Vzz more positive, but uneven p orbitals, which aren't counted, often outweigh it.", "The isomer shift is against a source in Pt, from the density at the nucleus by a straight line that is fitted to the measured shifts of 12 sites. It misses those by nearly a fifth of their range, so the shift isn't given as a value."]}, "run_times": {"this_property": ["r²SCAN single point with electric field gradients (9 atoms, 2,700 k-points): 98 s on 16 vCPUs (Intel Xeon).", "r²SCAN single point with electric field gradients on a coarser k-mesh as a check (9 atoms, 1,280 k-points): 3.5 min on 4 vCPUs (Intel Xeon).", "r²SCAN single point (9 atoms, 588 k-points): 20 s on 16 vCPUs (AMD EPYC).", "Together these used 45 vCPU-minutes."]}}